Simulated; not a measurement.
{"formula": "Cs2(N3)Cl", "space_group": "P4/mbm", "property": "refractive index and optical absorption", "method": {"name": "r²SCAN+rVV10 by independent particles, moved to HSE06's gap, without excitons, local fields, phonons or spin–orbit coupling", "program": "dft", "known_error": "In our tests on 54 crystals with direct gaps over 1.2 eV, it missed the refractive index measured below the gap by 3% on average, while Abbe numbers were about a quarter too high, and absorption near the edge was often only half the measured."}, "notes": ["Local fields, which are strong in a molecule or a molecular ion, would lower the index most along its bonds, and can halve the birefringence.", "The onsets rest on HSE06's gap, which is too narrow in such halides, and leave out excitons, which lower a real edge and so take back part of that error. In our tests on five, that gap lay from 1.5 eV under the measured edge of absorption to 0.3 above it.", "The remaining notes are on the crystal's structure and ground state.", "r²SCAN makes azides too stable beside N₂. So an azide can seem stable though the real one would release energy by giving off N₂.", "The gap in r²SCAN+rVV10 is typically 20 to 30% too narrow, by our tests."], "values": {"refractive_index_at_long_wavelengths": 1.73, "electronic_permittivity": 2.98, "refractive_index_at_589_nm": 1.76, "refractive_index_at_589_nm_by_polarisation": {"across c": 1.82, "along c": 1.62}, "birefringence_at_long_wavelengths": 0.178, "birefringence_at_589_nm": 0.198, "abbe_number": 35, "onset_of_direct_absorption_at_1_per_μm_eV": 5.54, "onset_above_band_gap_eV": 0.36, "onset_of_direct_absorption_at_10_per_μm_eV": 5.88, "direct_absorption_at_589_nm_per_μm": 0, "efficiency_of_an_ideal_solar_cell_0.5_μm_thick_by_direct_absorption_percent": 0.0}, "structure": {"cell": {"a": 6.12, "c": 8.074}, "sites": [["Cs", "4e", 0, 0, 0.2379], ["N", "2c", 0, 0.5, 0.5], ["N", "4h", 0.136, 0.636, 0.5], ["Cl", "2d", 0, 0.5, 0]], "relaxed_in": "r²SCAN+rVV10", "starting_structure": "a calculated one, made by putting other elements into a structure from the Materials Project or the Crystallography Open Database and relaxing it with the learned potential PET-OMat"}, "ground_state": {"method": "r²SCAN+rVV10", "program": "dft", "energy_above_hull_meV_per_atom": 1, "magnetic_order": "none"}, "notes_on_the_results": {"notes": ["Every transition is moved up by 0.85 eV, which makes the least direct gap 5.17 eV, as in HSE06. That is also its band gap.", "The transition across r²SCAN+rVV10's least direct gap, at Z, is forbidden or nearly so: its Kane energy 2|p|²/m is under 0.01 eV. The first transition at that point whose mean Kane energy is 1 eV or more lies 0.33 eV higher.", "Direct absorption that is under 1 per μm, but can still matter in a thick piece, begins at the least direct gap of 5.17 eV.", "Some polarisation reaches 1 per μm at 5.53 eV, and at 6.34 eV all of them do, a spread of 0.81 eV. By axis, it is first reached at 5.53 eV across c and 6.34 eV along c.", "Up to 12 eV, the mean ε₂, smoothed by 0.1 eV, has peaks of 6.5 at 6.6 eV, 2.0 at 7.9 eV, 2.5 at 9.2 eV and 2.3 at 10.2 eV."]}, "run_times": {"this_property": ["HSE06 single point with band energies (12 atoms, 3×3×3 k-mesh, bands at 5 k-points): 15 s on 16 vCPUs (Intel Xeon).", "r²SCAN+rVV10 single point with independent-particle optics (12 atoms, 64 k-points, 96 bands, k·p interpolation between the k-points): 38 s on 4 vCPUs (Intel Xeon).", "r²SCAN+rVV10 single point with independent-particle optics (12 atoms, 64 k-points, 1 k-point for the optics, 28 empty bands): 20 s on 4 vCPUs (Intel Xeon).", "Together these used 7.9 vCPU-minutes."]}}